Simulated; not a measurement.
{"formula": "Nb3Br8", "space_group": "R-3m", "property": "relaxed structure and ground state", "method": {"name": "revPBE+D3", "program": "dft", "in_general": "The crystal is relaxed with density functional theory in a plane-wave PAW code, using revPBE+D3, with spin. That is revPBE, a GGA functional, with the D3(BJ) correction for dispersion forces. DFT starts from a learned potential's guess (PET-MAD or PET-OMat) where that lies near the starting structure, and from the starting structure too where the guess goes far. A few collinear magnetic orders are tried wherever a moment survives, and the relaxation keeps the starting symmetry unless such an order lowers it. All this is at 0 K, for perfectly ordered crystals, without zero-point energy, spin–orbit coupling or a Hubbard U."}, "values": {"volume_Å3_per_atom": 24.58, "density_g_per_cm3": 5.64, "formation_energy_eV_per_atom": -0.885, "band_gap_eV": 0.06, "least_direct_gap_eV": 0.06, "magnetic_order": "none"}, "structure": {"cell": {"a": 7.03, "c": 37.907}, "sites": [["Nb", "18h", 0.1355, 0.8645, 0.4156], ["Br", "6c", 0, 0, 0.2136], ["Br", "6c", 0, 0, 0.3636], ["Br", "18h", 0.1627, 0.8373, 0.9558], ["Br", "18h", 0.1677, 0.8323, 0.5384]], "relaxed_in": "revPBE+D3", "starting_structure": "a measured one from the Crystallography Open Database", "before_relaxation": {"space_group": "R-3m", "cell": {"a": 7.08, "c": 38.975}, "sites": [["Nb", "18h", 0.1357, 0.8643, 0.4159], ["Br", "6c", 0, 0, 0.2152], ["Br", "6c", 0, 0, 0.3648], ["Br", "18h", 0.163, 0.837, 0.9545], ["Br", "18h", 0.1663, 0.8337, 0.5398]]}}, "measured": ["Measured at an unlisted temperature: a = 7.080 Å and c = 38.975 Å (Journal of the Less-Common Metals 11, 31, 1966; COD 1539108). The relaxed volume is 4.1% smaller. In the measured cell, the relaxed fractional coordinates put every atom within 0.07 Å of its measured place."], "notes_on_the_results": {"notes": ["Relaxed Nb₃Br₈: space group R-3m, 22 atoms in the primitive cell, 24.58 Å³ per atom, 5.64 g/cm³", "Neighbours: Nb has 6 Br at 2.56 to 2.80 Å and 2 Nb at 2.86 Å [NbBr₆ octahedron, angles 80 to 111°]. Br1 has 3 Nb at 2.80 Å. Br2 has 3 Nb at 2.57 Å. Br3 has 2 Nb at 2.68 Å (102° apart). Br4 has 2 Nb at 2.56 Å (68° apart).", "The strongest bonds, judged by their lengths, form layers, and the shortest contact between those is Br–Br at 3.51 Å.", "Formation energy: −0.885 eV per atom, from bcc Nb (space group Im-3m) and solid Br₂ (space group Cmce).", "Magnetism: no moments. No lower state came from starting with parallel or opposed spins.", "Band gap (revPBE+D3): 0.06 eV, direct, at the zone-boundary point k = (0, 0, 1.5). Here k is in the reciprocal axes of the conventional cell."]}, "run_times": {"this_calculation": ["revPBE+D3 single point, 9 runs (22 atoms): from 5 s (32 k-points, light settings) to 17 s (32 k-points, spin-polarised, light settings) on 4 vCPUs (AMD EPYC), summing to 99 s.", "revPBE+D3 single point, 2 runs (44 atoms, 16 k-points, spin-polarised, light settings): 6 to 8 s each on 16 vCPUs (AMD EPYC).", "revPBE+D3 relaxation, 4 runs (22 atoms): from 6 s (81 k-points, 3 steps) to 30 s (32 k-points, spin-polarised, 9 steps) on 16 vCPUs (AMD EPYC), summing to 64 s.", "revPBE+D3 single point with band energies (22 atoms, 108 k-points, bands at 50 k-points): 16 s on 16 vCPUs (AMD EPYC).", "revPBE+D3 single point with band energies (22 atoms, 108 k-points, bands at 3 k-points): 12 s on 4 vCPUs (AMD EPYC).", "s-dftd3, D3 dispersion energies at several volumes (22 atoms): 1 s on 4 vCPUs (AMD EPYC).", "Together these used 33 vCPU-minutes."]}}